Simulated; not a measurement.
{"material": "amorphous W₅₉Cu₄₁", "nominal_atomic_percent": {"Cu": 41.0, "W": 59.0}, "how_its_cells_were_made": "The learned potential PET-MAD-S 1.6 cooled 6 melts of about 100 atoms (starting temperature 2300 to 2800 K) at 18 to 60 K/ps, with its pressure corrected to DFT's, to 45% of their starting temperature, and then to 300 K in a few ps. VASP, in r²SCAN at one k-point, without spin, then relaxed each glass's atoms and volume at 0 K. So fast a quench leaves more disorder than a real glass has, and the composition may really crystallise or unmix.", "cell": "Number 5 of 5. One cell's values scatter about the glass's.", "atoms_in_the_cell": {"Cu": 42, "W": 60}, "structure": {"method": "A learned potential's quench, relaxed in r²SCAN by VASP.", "cubic_cell_side_angstrom": 11.406, "positions_angstrom": {"Cu": [[11.01, 1.84, 11.2], [6.5, 10.49, 3.46], [9.12, 6.42, 1.91], [2.81, 7.92, 4.63], [2.72, 0.38, 8.03], [9.85, 7.2, 6.08], [4.02, 0.92, 10.12], [2.47, 5.6, 5.77], [0.72, 7.81, 5.66], [0.39, 2.37, 2.22], [8.91, 10.26, 10.37], [2.54, 3.05, 9.96], [4.81, 8.6, 3.76], [10.06, 0.96, 8.76], [8.71, 9.31, 6.12], [1.02, 8.66, 3.09], [8.26, 2.48, 7.6], [6.25, 0.25, 10.63], [1.35, 9.37, 0.76], [10.26, 5.01, 4.93], [0.37, 5.46, 6.77], [6.67, 8.51, 5.06], [9.8, 2.65, 3.96], [10.41, 7.5, 3.71], [6.47, 2.01, 9.14], [7.46, 5.28, 0.47], [11.05, 10.98, 11.22], [8.32, 6.24, 4.3], [0.2, 1.15, 4.65], [1.43, 9.74, 7.3], [1.41, 10.21, 9.74], [10.41, 10.13, 7.95], [1.01, 1.26, 9.39], [9.4, 3.57, 0.58], [7.9, 11.15, 8.3], [4.13, 4.01, 5.78], [6.16, 4.9, 4.63], [8.14, 3.85, 5.54], [4.01, 5.87, 3.77], [8.55, 1.34, 10.64], [7.01, 11.01, 5.79], [0.55, 0.59, 6.96]], "W": [[5.18, 4.8, 1.7], [3.1, 5.4, 11.17], [6.01, 2.15, 6.02], [7.69, 10.9, 1.23], [4.91, 7.03, 8.64], [11.0, 10.0, 5.09], [0.77, 3.99, 0.25], [8.19, 8.65, 3.06], [8.83, 8.19, 8.64], [10.62, 2.95, 6.51], [1.14, 6.1, 3.71], [2.49, 7.46, 7.56], [7.38, 6.56, 6.64], [3.23, 7.48, 1.71], [3.76, 9.93, 0.03], [6.49, 8.96, 7.56], [3.0, 1.65, 5.77], [0.75, 6.71, 1.0], [5.05, 0.55, 1.66], [11.3, 7.64, 8.18], [9.07, 11.11, 3.79], [2.55, 1.5, 3.12], [4.26, 2.61, 8.04], [10.86, 4.72, 2.42], [4.67, 0.21, 4.6], [1.12, 3.55, 4.63], [10.89, 8.36, 10.61], [9.4, 0.57, 6.22], [4.22, 9.49, 6.31], [1.59, 3.16, 7.43], [9.85, 6.0, 10.65], [6.17, 4.49, 7.55], [2.09, 0.7, 0.51], [5.38, 6.93, 11.39], [9.58, 1.12, 1.73], [2.13, 10.57, 4.9], [7.28, 6.36, 9.5], [4.81, 6.76, 6.11], [3.24, 5.07, 8.27], [9.32, 5.15, 7.81], [10.68, 3.45, 9.22], [2.37, 7.77, 10.26], [5.31, 0.15, 7.68], [10.12, 9.31, 1.59], [0.45, 11.17, 2.52], [3.91, 9.69, 8.89], [6.5, 6.78, 2.56], [8.09, 3.83, 9.81], [2.39, 4.42, 2.28], [7.23, 1.61, 3.64], [7.84, 4.03, 2.75], [5.39, 4.29, 10.27], [0.82, 5.57, 9.46], [6.75, 2.52, 0.88], [3.79, 2.76, 0.81], [4.89, 2.77, 3.46], [6.31, 9.23, 10.13], [3.1, 10.17, 2.52], [5.72, 9.1, 1.45], [8.14, 8.0, 0.2]]}}, "density": {"method": "The volume that VASP's r²SCAN gave after the learned potential's quench.", "known_error": "Against 31 measured amorphous metals it was 3% high on average, and its root-mean-square error in a change was 9%.", "g_per_cm3": 15.3}, "resistivity": {"method": "Calculated by the Kubo–Greenwood formula, in r²SCAN without spin, by our plane-wave PAW DFT code, at 500 eV on a shifted 3×3×3 mesh. The formula's delta function is broadened to a half-width of 0.1 eV at 1/e of its height. The conductivity is averaged over the axes. The structure is VASP's relaxed one, with no thermal motion, so the temperature enters only by the Fermi function. Spin–orbit coupling, localisation beyond the cell, and a real sample's impurities, voids and surfaces are left out.", "known_error": "It narrowly missed our bar on 93 measured amorphous metals with under 40% of Mn, Fe and Co. It was about 10% low on average, and the root-mean-square error of the logarithm was 26% (32% among films), against 53% for one constant. By a split made afterwards, the 71 that are based on transition metals give 21% against 28%, with 83% of clearly different pairs in the right order, where our bar is 85%. All ten that measure over 300 µΩ cm came out at 0.4 to 0.7 of that. Only one of the 93 held nitrogen, and none was a boride or phosphide of an early transition metal.", "at_300_k_microohm_cm": 139.0, "at_other_broadenings_microohm_cm": {"0.05 eV": 147.0, "0.2 eV": 141.0, "0.4 eV": 137.0}, "notes_on_the_results": {"cautions": ["Among the checked alloys that were calculated at 100 to 200 µΩ cm, one constant did as well as this method (22%), so a small difference from another such alloy may not be real."]}}, "density_of_states": {"method": "Our sums over the same levels, in r²SCAN without spin, by our plane-wave PAW DFT code, each broadened by exp(−x²/s²) with s = 0.15 eV, and counting both spins.", "known_error": "It wasn't checked against measurements. A measured Sommerfeld coefficient is larger than the bare one, by the electrons' coupling to vibrations and spins.", "at_the_fermi_level_per_ev_and_atom": 0.59}, "run_times": ["r²SCAN ground state and Kubo–Greenwood sums in our DFT code (102 atoms): 319 s on 16 vCPUs (AMD EPYC)."]}